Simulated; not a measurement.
{"formula": "Cr(NH3)4(OH)Cl2·2H2O", "space_group": "P-1", "property": "Bader charges", "method": {"name": "r²SCAN+U+rVV10 (U = 1 eV on Cr), with Bader's analysis of the density", "program": "our DFT code", "known_error": "In our tests on over 100 crystals, our DFT code's and VASP's mean charges of an element differed by 0.01 e in the median, and by about 0.3 e at most, in perchlorates, where our DFT code's match a calculation with all the electrons."}, "notes": ["Sites are numbered by element in the order of the structure's list, and are given only where an element's atoms differ by 0.05 e or more.", "A Bader charge is not an oxidation state: in a salt it's usually smaller, and in an alloy it also counts how the atoms share the space.", "Our own script averages the atoms' charges, and gives any maximum of the density on a bond between two like atoms of a non-metal or metalloid to those atoms.", "The remaining notes are on the crystal's structure and ground state.", "In our tests on oxides, the gap in r²SCAN with a U missed measured ones by 0.5 eV on average, and was about as often too wide as too narrow.", "r²SCAN+U+rVV10 can choose the wrong magnetic order, or give one to a crystal that really has none."], "caution": "The crystal's structure or ground state is in some doubt; see the notes after the results.", "values": {"mean_charges_e": {"N": -1.22, "H": 0.49, "Cr": 1.83, "O": -1.23, "Cl": -0.76}, "charges_of_unlike_sites_e": {"H1": 0.43, "H2": 0.44, "H3": 0.43, "H4": 0.43, "H5": 0.42, "H6": 0.44, "H7": 0.42, "H8": 0.44, "H9": 0.6, "H10": 0.46, "H11": 0.59, "H12": 0.48, "H13": 0.6, "H14": 0.44, "H15": 0.61, "H16": 0.45, "H17": 0.59}, "mean_basin_volumes_Å3": {"N": 14.6, "H": 2.9, "Cr": 8.1, "O": 17.8, "Cl": 31.6}}, "structure": {"cell": {"a": 6.538, "b": 7.72, "c": 10.106, "alpha": 91.86, "beta": 107.67, "gamma": 104.9}, "sites": [["N", "2i", 0.0573, 0.2692, 0.347], ["N", "2i", 0.0932, 0.29, 0.6806], ["N", "2i", 0.2179, -0.0006, 0.2453], ["N", "2i", 0.2789, 0.035, 0.8365], ["H", "2i", 0.0263, 0.6628, 0.3869], ["H", "2i", 0.0652, 0.681, 0.637], ["H", "2i", 0.0666, 0.3003, 0.251], ["H", "2i", 0.1029, 0.3333, 0.7796], ["H", "2i", 0.1726, 0.0456, 0.1504], ["H", "2i", 0.2068, 0.3379, 0.4187], ["H", "2i", 0.2544, 0.1, 0.9177], ["H", "2i", 0.2437, 0.3537, 0.6699], ["H", "2i", 0.2648, 0.5979, 0.9524], ["H", "2i", 0.2537, 0.8796, 0.2319], ["H", "2i", 0.2832, 0.9172, 0.5444], ["H", "2i", 0.3091, 0.9155, 0.8659], ["H", "2i", 0.311, 0.563, 0.1946], ["H", "2i", 0.3623, 0.0932, 0.3047], ["H", "2i", 0.4027, 0.6635, 0.3471], ["H", "2i", 0.4181, 0.1179, 0.8222], ["H", "2i", 0.4754, 0.6576, 0.9063], ["Cr", "2i", 0.0164, 0.0092, 0.6525], ["O", "2i", 0.2097, 0.0135, 0.5342], ["O", "2i", 0.3316, 0.6795, 0.8962], ["O", "2i", 0.3908, 0.6802, 0.2498], ["Cl", "2i", 0.1514, 0.3188, 0.0356], ["Cl", "2i", 0.3669, 0.6592, 0.5575]], "relaxed_in": "r²SCAN+U+rVV10 (U = 1 eV on Cr)", "starting_structure": "a calculated one from the Materials Project"}, "ground_state": {"method": "r²SCAN+U+rVV10", "program": "our DFT code", "energy_above_hull_meV_per_atom": 6, "magnetic_order": "ferromagnetic", "kind_of_order_is_decided_in_this_method": false}, "notes_on_the_results": {"notes": ["The remaining notes are on the crystal's structure and ground state.", "The magnetic order is undecided, since the lowest states are too close to rank with confidence."]}, "run_times": {"this_property": ["Our DFT code, r²SCAN+U+rVV10 single point with Bader charges (54 atoms, 96 k-points, spin-polarised): 83 s on 16 vCPUs (AMD EPYC)."]}}